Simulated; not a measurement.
{"property": "adsorption energy", "adsorbate": "Ti(NMe2)4", "adsorbate_name": "tetrakis(dimethylamido)titanium", "adsorbate_formula": "C8H24N4Ti", "surface": "Ir(111), with a quarter layer of O in fcc hollows (2×2)", "series": ["Adsorption of compounds of Ti on Ir(111), with a quarter layer of O in fcc hollows (2×2), changing the ligands", "Adsorption of the compounds M(NMe2)4 on Ir(111), with a quarter layer of O in fcc hollows (2×2), changing the central atom M", "Adsorption of Ti(NMe2)4 on metals with adsorbed O, changing the metal, with its usual cover of O"], "definition": "The energy of the slab with one adsorbate, less those of the relaxed clean slab and the free adsorbate, so that a negative one means binding. It has no zero-point, thermal or spin–orbit term.", "method": "Plane-wave PAW DFT, with a dipole correction and Gaussian smearing of 0.2 eV, extrapolated to none. r²SCAN+rVV10 relaxed the slabs at a cutoff of 570 eV with a shifted 2×2 mesh, and their energies are single points with a shifted 3×3 mesh. rev-vdW-DF2 and vdW-DF2 each relaxed the lowest structure and its references again, with no search of its own (so a looser form may be lower in it) and with the slab scaled to its own lattice, at 510 eV (570 for vdW-DF2). The free adsorbate is in a box, at Γ with 0.01 eV of smearing, relaxed from a conformer that the learned potential OrbMol chose. The DFT code's cutoffs are the middle of a smooth edge, and its single points have its search for lower electronic states. The slab's runs have no spin, and that with the adsorbate was tested for a magnetic state.", "slab": "The slab was cut from the bulk crystal, with 4 atomic layers. The lowest 2 are held at the bulk's places. Its cell has 64 Ir and 4 O, and one adsorbate on one side, which is 0.98 per nm².", "search": "The learned potential PET-MAD with D3 and another learned potential proposed poses from 240 starts and 48 further moves. DFT took a few steps in 10 trials, and went on to relax 2. The search was for the whole molecule, and didn't look for its reactions, whose products may lie much lower. Starts were put in contact, so a barrier may lie between the gas and a structure here.", "known_errors": "This sort of face wasn't checked against measurements. On others r²SCAN+rVV10 mostly bound small adsorbates too strongly, with mean errors of 23% for atoms, radicals and CO on bare metals, 31% for other molecules there and 41% on bare conducting compounds. Against the RPA on its own structures, on Cu, Ru, Mo and TiN, r²SCAN+rVV10 bound molecules more strongly by 0.42 eV on average (44%, in 38 cases), and atoms and radicals by 0.45 eV (12%, in 17). rev-vdW-DF2 did so by 21% and 13%. In 70 random cases, two searches that were at least as thorough as this one differed by over 0.05 eV in five (by up to 1.2 eV, or about 50%), and in a sixth only one of them found a minimum with the molecule whole. So a lower structure is missed in a few per cent or more. In 25 cases, 1.3 to 2 times the area moved the energy by 0.02 eV on average (1%), and 0.19 at most. On ten metallic faces two more held layers moved CO's and O's energies by 0.06 eV on average (2%), and by 0.13 at most. ", "doubts": ["Some of these results are doubtful; see the notes after them."], "adsorption_energy_eV": {"r²SCAN+rVV10": -3.12, "rev-vdW-DF2": -2.48, "vdW-DF2": null}, "why_null": {"vdW-DF2": "It didn't keep this form in that functional. It is split into C6H18N3Ti (bonded to the surface's Ir and O) and C2H6N (bonded to the surface's Ir). Within the adsorbate 1 Ti–N bond opened."}, "agreement": "The 2 functionals agree on the sign. They span 0.64 eV, or 21% of r²SCAN+rVV10's value.", "in_r²SCAN+rVV10": {"geometry": {"about": "A bond here is a distance within 0.4 Å of the sum of two covalent radii, or 0.3 Å with H.", "binding": "Its Ti is bonded to 1 O of the surface; 2 of its N are each bonded to 1 Ir of the surface.", "bonds_to_the_surface": {"adsorbate Ti (which had bonds to 4 N) to surface O (which had bonds to 3 Ir)": {"ang": [2.04], "bond_index_ICOBI": [0.41]}, "adsorbate N (which had bonds to 2 C and 1 Ti) to surface Ir": {"ang": [2.17, 2.18], "bond_index_ICOBI": [0.5, 0.5]}}, "height_of_its_lowest_N_over_the_outermost_O_ang": 1.05, "its_most_changed_bonds_free_and_adsorbed_ang": {"Ti–N": [[1.913, 2.341], [1.913, 2.32], [1.913, 1.927], [1.913, 1.916]], "C–N": [[1.442, 1.474], [1.442, 1.473], [1.447, 1.477], [1.447, 1.477]], "C–H": [[1.1, 1.084], [1.1, 1.089], [1.091, 1.082], [1.101, 1.093]]}, "largest_move_in_the_slab_but_for_H_ang": {"Ir": 0.24}, "shortest_distance_to_its_periodic_images_ang": 2.68}, "parts_of_the_energy_eV": {"straining_the_slab": 0.73, "straining_the_adsorbate": 3.59, "between_its_periodic_images_without_the_slab": -0.04, "joining_the_two_in_those_shapes": -7.4}, "rVV10's_term_within_the_whole_eV": -1.48, "bader_charges_e": {"net_on_the_adsorbate's_atoms": 0.52, "at_its_closest_bonds_before_and_after": {"adsorbate Ti (which had bonds to 4 N)": [2.07, 2.06], "surface O (which had bonds to 3 Ir)": [-0.83, -1.01], "adsorbate N (which had bonds to 2 C and 1 Ti)": [-1.22, -1.05], "surface Ir": [-0.06, 0.17]}}, "dipole_of_the_free_adsorbate_debye": 0.01, "work_function_clean_and_covered_eV": [5.76, 3.92], "d_band_centre_of_the_clean_site_from_the_fermi_level_eV": {"Ir": -2.27}, "other_relaxed_structures": [{"binding": "Its Ti is bonded to 1 O of the surface; 2 of its H are each bonded to 1 Ir of the surface.", "closest_bonds": ["adsorbate Ti (which had bonds to 4 N) to surface O (which had bonds to 3 Ir), 2.13 Å", "adsorbate H (which had bonds to 1 C) to surface Ir, 1.75 Å"], "energy_from_the_same_zero_eV": -2.34}], "structure": {"about": "In Å, from the slab's nearest atom, with z along the outward normal.", "cell_ang": [[10.844, 0.0, 0.0], [-5.422, 9.391, 0.0], [0.0, 0.0, 32.0]], "adsorbate": ["Ti -1.50 -4.03 1.50", "C -2.77 -4.14 4.18", "N -2.74 -4.65 2.82", "C -3.89 -5.50 2.61", "H -3.77 -3.75 4.42", "H -2.55 -4.93 4.91", "H -2.06 -3.32 4.32", "H -3.87 -6.36 3.29", "H -3.94 -5.88 1.59", "H -4.82 -4.95 2.82", "C -2.12 -0.95 1.85", "N -2.68 -2.08 1.08", "C -4.03 -2.26 1.64", "H -2.12 -1.20 2.91", "H -1.10 -0.72 1.54", "H -2.72 -0.04 1.71", "H -4.53 -3.13 1.22", "H -4.65 -1.38 1.47", "H -3.95 -2.40 2.73", "C 0.33 -3.88 3.87", "N -0.05 -3.34 2.58", "C 0.93 -2.35 2.19", "H -0.30 -4.73 4.16", "H 0.24 -3.11 4.65", "H 1.37 -4.22 3.86", "H 0.68 -1.89 1.23", "H 1.00 -1.55 2.94", "H 1.93 -2.80 2.09", "C 0.86 -6.18 1.78", "N -0.42 -6.06 1.06", "C -1.27 -7.12 1.65", "H 0.67 -6.22 2.86", "H 1.37 -7.12 1.50", "H 1.52 -5.35 1.56", "H -1.40 -6.91 2.71", "H -2.25 -7.15 1.18", "H -0.80 -8.10 1.54"], "nearest_atoms_of_the_slab": ["O 0.00 0.00 0.00", "O -2.74 -4.74 0.04", "O 2.72 -4.71 0.01", "O -5.47 -0.05 0.00", "Ir -0.09 -6.28 -1.07", "Ir -2.74 -1.66 -1.05", "Ir -0.02 -1.64 -1.24", "Ir -2.78 -6.37 -1.27", "Ir -4.17 -3.94 -1.27", "Ir -1.31 -3.91 -1.25", "Ir -5.47 -1.66 -1.24", "Ir -1.44 -8.63 -1.25", "Ir 1.37 -8.62 -1.20", "Ir 2.67 -6.35 -1.21", "Ir 1.30 -3.92 -1.23", "Ir -1.45 0.77 -1.22", "Ir 2.68 -1.60 -1.29", "Ir -5.47 -6.31 -1.29", "Ir -4.05 -8.62 -1.23", "Ir -6.76 -3.92 -1.23"]}}, "as_the_other_functionals_relaxed_it": {"rev-vdW-DF2": {"lattice_longer_by_percent": 0.6, "bond_from_its_Ti_to_O_ang": 2.06}}, "orbital_levels_from_the_vacuum_eV": {"about": "An empty level within 1.2 eV of the vacuum is left out.", "r²SCAN+rVV10": {"free_adsorbate": {"highest_filled": -4.76, "lowest_empty": -1.29}}}, "notes_on_the_results": {"doubts": ["It counts as whole, but has 2 Ti–N bonds stretched by over 18%, and so has gone part of the way to a reaction."]}, "runs_below": "They are those on the slab with its adsorbate, and any that ran out of memory. The references' had like inputs, and are left out with their warnings. The first steps were stopped after six on purpose, which the DFT code can call a failure.", "run_times": ["run in the DFT code that needed more memory: 79 s on 8 vCPUs (AMD EPYC).", "relaxations with a learned potential, and not DFT (105 atoms): 34 s on one shared H100.", "search for poses with the learned potential PET-MAD-S 1.6.0 and D3 (105 atoms): 1,719 s on 16 vCPUs (AMD EPYC).", "r²SCAN+rVV10 first steps from several poses in the DFT code, 3 runs (105 atoms): 598 to 1,227 s each on 8 vCPUs (AMD EPYC).", "r²SCAN+rVV10 relaxation, 2 runs (105 atoms): 107 to 847 s each on 8 vCPUs (AMD EPYC).", "r²SCAN+rVV10 single point, 2 runs (105 atoms): 891 to 1,805 s each on 16 vCPUs (AMD EPYC, Intel Xeon).", "rev-vdW-DF2 relaxation (105 atoms): 815 s on 8 vCPUs (Intel Xeon).", "rev-vdW-DF2 single point (105 atoms): 247 s on 16 vCPUs (Intel Xeon).", "vdW-DF2 relaxation (105 atoms): 531 s on 8 vCPUs (AMD EPYC).", "vdW-DF2 single point (105 atoms): 121 s on 16 vCPUs (AMD EPYC)."]}